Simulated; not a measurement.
{"material": "amorphous Ga₃₂Sn₃₀Zn₂₁Zr₁₇ oxide", "nominal_atomic_percent": {"Ga": 12.17, "O": 61.98, "Sn": 11.41, "Zn": 7.98, "Zr": 6.46}, "how_its_cells_were_made": "The learned potential PET-MAD-S 1.6 cooled 6 melts of about 100 atoms (starting temperature 3100 to 3800 K) at 68 to 84 K/ps, with its pressure corrected to DFT's, to 45% of their starting temperature, and then to 300 K in a few ps. VASP, in r²SCAN+rVV10 without spin, then relaxed each glass's atoms and volume at 0 K. Springs kept the hot anions from pairing. So fast a quench leaves more disorder than a real glass has, and the composition may really crystallise or unmix.", "cell": "Number 2 of 6. One cell's values scatter about the glass's.", "atoms_in_the_cell": {"Ga": 12, "O": 62, "Sn": 11, "Zn": 8, "Zr": 7}, "structure": {"method": "A learned potential's quench, last relaxed in r²SCAN+rVV10 by our DFT code.", "cubic_cell_side_angstrom": 10.766, "positions_angstrom": {"Ga": [[2.77, 9.54, 2.94], [0.34, 2.48, 5.96], [6.91, 2.2, 10.08], [0.83, 10.51, 1.31], [6.75, 5.17, 3.71], [6.27, 2.02, 2.53], [4.41, 9.36, 9.11], [3.14, 4.01, 5.58], [5.6, 9.52, 1.47], [5.46, 2.17, 5.25], [10.04, 10.27, 6.16], [3.51, 6.43, 7.55]], "O": [[2.36, 0.11, 4.17], [4.77, 3.58, 6.31], [2.53, 0.45, 1.75], [7.6, 0.52, 10.07], [1.53, 3.26, 9.11], [6.34, 8.83, 5.29], [0.85, 9.39, 5.91], [10.37, 1.53, 9.64], [4.53, 9.08, 3.0], [10.49, 4.09, 5.2], [5.65, 0.63, 1.39], [0.66, 7.2, 10.27], [7.8, 1.06, 3.16], [8.6, 6.2, 10.68], [4.38, 0.85, 6.37], [6.55, 2.08, 8.11], [5.09, 6.16, 3.63], [3.3, 8.79, 5.81], [10.41, 4.16, 0.29], [4.22, 9.62, 0.12], [6.41, 3.38, 3.93], [5.06, 6.8, 6.54], [7.21, 5.71, 1.98], [9.61, 7.16, 2.43], [2.87, 3.08, 1.25], [3.85, 5.55, 0.76], [2.73, 7.37, 3.81], [10.1, 1.18, 5.04], [8.04, 5.98, 4.74], [9.81, 2.98, 7.27], [2.17, 2.42, 5.45], [10.03, 0.49, 1.65], [10.15, 5.38, 8.27], [7.04, 2.9, 1.11], [8.22, 3.56, 9.72], [9.25, 3.72, 2.71], [1.29, 5.54, 2.29], [10.63, 6.64, 5.13], [0.83, 2.5, 2.94], [2.76, 9.99, 8.35], [3.8, 7.57, 9.2], [1.8, 7.26, 7.61], [4.68, 1.59, 3.63], [7.21, 9.11, 2.49], [8.84, 8.73, 10.54], [8.91, 0.09, 7.5], [10.37, 8.9, 8.4], [6.91, 0.97, 5.64], [0.95, 10.26, 10.23], [5.94, 9.38, 8.17], [6.12, 7.88, 0.55], [2.64, 5.68, 5.98], [8.42, 7.08, 7.36], [9.03, 9.41, 4.84], [3.37, 1.58, 9.64], [6.37, 5.9, 8.99], [1.03, 0.94, 7.17], [1.31, 8.9, 2.04], [5.33, 3.32, 9.93], [3.29, 3.98, 3.72], [3.89, 4.97, 8.62], [7.5, 4.23, 6.77]], "Sn": [[1.56, 7.51, 5.6], [7.34, 10.21, 4.25], [5.1, 6.51, 10.32], [2.73, 1.97, 3.23], [1.52, 1.15, 9.08], [1.48, 8.56, 9.09], [9.7, 1.78, 3.13], [8.02, 7.6, 1.3], [10.22, 3.55, 9.17], [4.71, 7.82, 4.75], [3.28, 5.69, 2.73]], "Zn": [[0.53, 7.21, 1.43], [8.2, 1.91, 7.0], [3.99, 0.77, 0.48], [6.66, 7.8, 7.16], [10.58, 5.12, 3.6], [9.12, 7.58, 4.3], [6.0, 0.32, 7.37], [1.03, 3.72, 1.43]], "Zr": [[5.93, 4.13, 7.99], [3.37, 3.63, 10.13], [9.47, 7.14, 9.11], [9.26, 10.51, 9.54], [2.64, 10.75, 6.16], [9.17, 5.2, 6.39], [8.42, 4.38, 0.93]]}}, "density": {"method": "The volume that VASP's r²SCAN+rVV10 gave after the learned potential's quench.", "known_error": "It was 4% from the measured density (root mean square) in 45 oxide glasses and dense films.", "g_per_cm3": 5.72}, "thermal_conductivity": {"method": "Calculated by the harmonic theory of Allen and Feldman, in r²SCAN+rVV10 without spin, by our plane-wave PAW DFT code. That relaxed the cell's atoms again at its volume, to 0.003 eV/Å, and found its force constants by perturbation theory, at 500 eV and Γ. They were interpolated to 4×4×4 wavevectors, with the long-ranged forces of the Born charges. A mode's diffusivity sums its couplings to the others by the heat flux, and we gave that sum's delta function a Gaussian's standard deviation of 1.1 meV, which is four spacings of the lower half of the modes. The modes have Bose–Einstein statistics, and the structure is frozen at every temperature. Anharmonicity, the long free paths of sound waves, any electrons' heat and a film's interfaces are left out.", "known_error": "It usually reads low, and it failed its check on films. For about 55 bulk oxide glasses at room temperature, it gave a median 0.8 of the measured value, and 0.65 to 1.1 for eight in ten. About a quarter of those were measured as diffusivities, which we multiplied by our own heat capacities. For 19 oxide and nitride films the median was 0.8 too, but that range was 0.5 to 1.6, and it predicted the changes between one laboratory's films no better than assuming none. In–Zn and In–Ga–Zn oxides read 0.45 to 0.75, and no oxide of Hf or Zr could be checked. Other temperatures are nearly unchecked, and the cold values can be much lower still, as Si₃N₄'s was at 100 K.", "at_300_k_w_per_m_k": 0.823, "along_x_y_and_z_at_300_k_w_per_m_k": [0.807, 0.841, 0.82], "by_temperature_w_per_m_k": {"100 K": 0.441, "150 K": 0.592, "200 K": 0.697, "250 K": 0.77, "300 K": 0.823, "400 K": 0.888, "500 K": 0.924, "600 K": 0.945}}, "dielectric_response": {"method": "Perturbation theory in r²SCAN+rVV10 by our DFT code, on a shifted 2×2×2 mesh, with the ions' part from the harmonic modes at Γ. One soft mode can dominate that part in a cell.", "known_error": "These weren't themselves checked against measurements. In 356 oxide cells both constants were a median 2% above those of a method in VASP, whose static constant erred by about 25% against measured oxides. That one was 1.6 to 1.8 times too high for five of nine films with much La or Zr, and only 0.4 to 0.6 of the four highest measured constants, those of Nb₂O₅, SrTa₂O₆, LaLuO₃ and a bismuth borate.", "electronic_dielectric_constant": 4.08, "static_dielectric_constant": 13.7, "mean_born_charges_e": {"Ga": 3.06, "O": -2.15, "Sn": 4.06, "Zn": 2.17, "Zr": 4.93}}, "run_times": ["r²SCAN+rVV10 relaxation, perturbation theory with a field and Allen–Feldman sums in our DFT code (100 atoms): 679 s on 16 vCPUs (AMD EPYC)."]}